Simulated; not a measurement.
{"series": "elimination from an adsorbed fragment, as the face changes (reaction: PH₂* + H* → PH* + H₂(g); crystal: Si; cover of the other sites: H)", "what_changes": "the face", "about": "These values are gathered from the members' own records, and the series may have further members that aren't given here. A pair of members is compared in the methods that have both. The methods disagree on it if two put it in opposite orders, each by more than any stated margin, and it's otherwise too close to tell if one is within that margin. Signs are counted likewise. A percentage is null where the mean size is within the margin. Agreement between methods doesn't show that they're right.", "quantities": [{"quantity": "the barrier from the lowest earlier minimum on the surface to the saddle, in eV", "methods_and_checks": [{"for": ["(001)-2×1 with rebonded SB steps, at two neighbouring rebonded atoms at a step's foot (Si–PH₂ and Si–H)"], "about": "Plane-wave PAW DFT on slabs in the DFT code, with no zero-point terms. A learned potential proposed the structures, r²SCAN+rVV10 converged them, and any other method is a single point on those. This sort of step hasn't been checked against measurements. Where 17 of our saddles' energies from the gas were set against experiments, mostly for small molecules on silicon and metals, r²SCAN+rVV10 was off by 0.38 eV on average (70% of their mean size), and too low in 16. On the same structures the error was 0.30 eV (55%) in rev-vdW-DF2, 0.28 eV (51%) in RPBE. RPBE has no dispersion term, so can put a state that dispersion binds, as it does a large adsorbed molecule, far too high. The methods' agreement is therefore also counted without it."}, {"for": ["(001)-2×1 with unrebonded SB steps, at two neighbouring atoms of a step's edge (Si–PH₂ and Si–H)", "(001)-2×1, at the two atoms of one dimer (Si–PH₂ and Si–H)"], "about": "Plane-wave PAW DFT on slabs in the DFT code, with no zero-point terms. A learned potential proposed the structures, r²SCAN+rVV10 converged them, and any other method is a single point on those. This sort of step hasn't been checked against measurements. Where 17 of our saddles' energies from the gas were set against experiments, mostly for small molecules on silicon and metals, r²SCAN+rVV10 was off by 0.38 eV on average (70% of their mean size), and too low in 16. On the same structures the error was 0.30 eV (55%) in rev-vdW-DF2, 0.28 eV (51%) in RPBE. RPBE has no dispersion term, so can put a state that dispersion binds, as it does a large adsorbed molecule, far too high. The methods' agreement is therefore also counted without it. A value “on a cluster” is a hybrid's on the slab, corrected to the named method on a cluster that is cut from it, and so isn't independent of that hybrid's."}], "members": [{"member": "(001)-2×1 with rebonded SB steps, at two neighbouring rebonded atoms at a step's foot (Si–PH₂ and Si–H)", "note": "Its own record lists a doubt. Its saddle is very loose, or another motion's.", "r²SCAN+rVV10": 2.39, "HSE06-D3(BJ)": 2.43, "rev-vdW-DF2": 2.31, "RPBE": 2.28}, {"member": "(001)-2×1 with unrebonded SB steps, at two neighbouring atoms of a step's edge (Si–PH₂ and Si–H)", "r²SCAN+rVV10": 2.28, "HSE06-D3(BJ)": 2.35, "rev-vdW-DF2": 2.16, "RPBE": 2.24}, {"member": "(001)-2×1, at the two atoms of one dimer (Si–PH₂ and Si–H)", "note": "Its own record lists a doubt.", "r²SCAN+rVV10": 2.45, "HSE06-D3(BJ)": 2.5, "rev-vdW-DF2": 2.29, "RPBE": 2.31}], "agreement": {"margin": 0.03, "all methods but RPBE": {"on_each_member's_sign": {"agree": 3, "disagree": 0}, "on_each_pair's_order": {"agree": 2, "disagree": 0, "too_close_to_tell": 1}}, "all methods": {"on_each_member's_sign": {"agree": 3, "disagree": 0}, "on_each_pair's_order": {"agree": 2, "disagree": 0, "too_close_to_tell": 1}}, "HSE06-D3(BJ) against r²SCAN+rVV10": {"on_each_member's_sign": {"agree": 3, "disagree": 0}, "on_each_pair's_order": {"agree": 3, "disagree": 0}, "mean_difference": 0.0533, "mean_absolute_difference_as_percent_of_the_mean_size": 2.2, "mean_absolute_difference_in_changes_between_members_as_percent_of_their_mean_size": 17.6}, "rev-vdW-DF2 against r²SCAN+rVV10": {"on_each_member's_sign": {"agree": 3, "disagree": 0}, "on_each_pair's_order": {"agree": 2, "disagree": 0, "too_close_to_tell": 1}, "mean_difference": -0.12, "mean_absolute_difference_as_percent_of_the_mean_size": 5.1, "mean_absolute_difference_in_changes_between_members_as_percent_of_their_mean_size": 47.1}, "RPBE against r²SCAN+rVV10": {"on_each_member's_sign": {"agree": 3, "disagree": 0}, "on_each_pair's_order": {"agree": 2, "disagree": 0, "too_close_to_tell": 1}, "mean_difference": -0.0967, "mean_absolute_difference_as_percent_of_the_mean_size": 4.1, "mean_absolute_difference_in_changes_between_members_as_percent_of_their_mean_size": 58.8}}}, {"quantity": "the largest rise on the whole way from the reactants to the products, any desorption included, in eV", "methods_and_checks": [{"for": ["(001)-2×1 with rebonded SB steps, at two neighbouring rebonded atoms at a step's foot (Si–PH₂ and Si–H)"], "about": "Plane-wave PAW DFT on slabs in the DFT code, with no zero-point terms. A learned potential proposed the structures, r²SCAN+rVV10 converged them, and any other method is a single point on those. This sort of step hasn't been checked against measurements. Where 17 of our saddles' energies from the gas were set against experiments, mostly for small molecules on silicon and metals, r²SCAN+rVV10 was off by 0.38 eV on average (70% of their mean size), and too low in 16. On the same structures the error was 0.30 eV (55%) in rev-vdW-DF2, 0.28 eV (51%) in RPBE. RPBE has no dispersion term, so can put a state that dispersion binds, as it does a large adsorbed molecule, far too high. The methods' agreement is therefore also counted without it."}, {"for": ["(001)-2×1 with unrebonded SB steps, at two neighbouring atoms of a step's edge (Si–PH₂ and Si–H)", "(001)-2×1, at the two atoms of one dimer (Si–PH₂ and Si–H)"], "about": "Plane-wave PAW DFT on slabs in the DFT code, with no zero-point terms. A learned potential proposed the structures, r²SCAN+rVV10 converged them, and any other method is a single point on those. This sort of step hasn't been checked against measurements. Where 17 of our saddles' energies from the gas were set against experiments, mostly for small molecules on silicon and metals, r²SCAN+rVV10 was off by 0.38 eV on average (70% of their mean size), and too low in 16. On the same structures the error was 0.30 eV (55%) in rev-vdW-DF2, 0.28 eV (51%) in RPBE. RPBE has no dispersion term, so can put a state that dispersion binds, as it does a large adsorbed molecule, far too high. The methods' agreement is therefore also counted without it. A value “on a cluster” is a hybrid's on the slab, corrected to the named method on a cluster that is cut from it, and so isn't independent of that hybrid's."}], "members": [{"member": "(001)-2×1 with rebonded SB steps, at two neighbouring rebonded atoms at a step's foot (Si–PH₂ and Si–H)", "note": "Its own record lists a doubt. Its saddle is very loose, or another motion's.", "r²SCAN+rVV10": 2.39, "HSE06-D3(BJ)": 2.43, "rev-vdW-DF2": 2.31, "RPBE": 2.28}, {"member": "(001)-2×1 with unrebonded SB steps, at two neighbouring atoms of a step's edge (Si–PH₂ and Si–H)", "r²SCAN+rVV10": 2.28, "HSE06-D3(BJ)": 2.35, "rev-vdW-DF2": 2.16, "RPBE": 2.24}, {"member": "(001)-2×1, at the two atoms of one dimer (Si–PH₂ and Si–H)", "note": "Its own record lists a doubt.", "r²SCAN+rVV10": 2.45, "HSE06-D3(BJ)": 2.5, "rev-vdW-DF2": 2.29, "RPBE": 2.31}], "agreement": {"margin": 0.03, "all methods but RPBE": {"on_each_member's_sign": {"agree": 3, "disagree": 0}, "on_each_pair's_order": {"agree": 2, "disagree": 0, "too_close_to_tell": 1}}, "all methods": {"on_each_member's_sign": {"agree": 3, "disagree": 0}, "on_each_pair's_order": {"agree": 2, "disagree": 0, "too_close_to_tell": 1}}, "HSE06-D3(BJ) against r²SCAN+rVV10": {"on_each_member's_sign": {"agree": 3, "disagree": 0}, "on_each_pair's_order": {"agree": 3, "disagree": 0}, "mean_difference": 0.0533, "mean_absolute_difference_as_percent_of_the_mean_size": 2.2, "mean_absolute_difference_in_changes_between_members_as_percent_of_their_mean_size": 17.6}, "rev-vdW-DF2 against r²SCAN+rVV10": {"on_each_member's_sign": {"agree": 3, "disagree": 0}, "on_each_pair's_order": {"agree": 2, "disagree": 0, "too_close_to_tell": 1}, "mean_difference": -0.12, "mean_absolute_difference_as_percent_of_the_mean_size": 5.1, "mean_absolute_difference_in_changes_between_members_as_percent_of_their_mean_size": 47.1}, "RPBE against r²SCAN+rVV10": {"on_each_member's_sign": {"agree": 3, "disagree": 0}, "on_each_pair's_order": {"agree": 2, "disagree": 0, "too_close_to_tell": 1}, "mean_difference": -0.0967, "mean_absolute_difference_as_percent_of_the_mean_size": 4.1, "mean_absolute_difference_in_changes_between_members_as_percent_of_their_mean_size": 58.8}}}, {"quantity": "the reaction energy, in eV", "methods_and_checks": [{"for": ["(001)-2×1 with rebonded SB steps, at two neighbouring rebonded atoms at a step's foot (Si–PH₂ and Si–H)"], "about": "Plane-wave PAW DFT on slabs in the DFT code, with no zero-point terms. A learned potential proposed the structures, r²SCAN+rVV10 converged them, and any other method is a single point on those. This sort of step hasn't been checked against measurements. Where 17 of our saddles' energies from the gas were set against experiments, mostly for small molecules on silicon and metals, r²SCAN+rVV10 was off by 0.38 eV on average (70% of their mean size), and too low in 16. On the same structures the error was 0.30 eV (55%) in rev-vdW-DF2, 0.28 eV (51%) in RPBE. RPBE has no dispersion term, so can put a state that dispersion binds, as it does a large adsorbed molecule, far too high. The methods' agreement is therefore also counted without it."}, {"for": ["(001)-2×1 with unrebonded SB steps, at two neighbouring atoms of a step's edge (Si–PH₂ and Si–H)", "(001)-2×1, at the two atoms of one dimer (Si–PH₂ and Si–H)"], "about": "Plane-wave PAW DFT on slabs in the DFT code, with no zero-point terms. A learned potential proposed the structures, r²SCAN+rVV10 converged them, and any other method is a single point on those. This sort of step hasn't been checked against measurements. Where 17 of our saddles' energies from the gas were set against experiments, mostly for small molecules on silicon and metals, r²SCAN+rVV10 was off by 0.38 eV on average (70% of their mean size), and too low in 16. On the same structures the error was 0.30 eV (55%) in rev-vdW-DF2, 0.28 eV (51%) in RPBE. RPBE has no dispersion term, so can put a state that dispersion binds, as it does a large adsorbed molecule, far too high. The methods' agreement is therefore also counted without it. A value “on a cluster” is a hybrid's on the slab, corrected to the named method on a cluster that is cut from it, and so isn't independent of that hybrid's."}], "members": [{"member": "(001)-2×1 with rebonded SB steps, at two neighbouring rebonded atoms at a step's foot (Si–PH₂ and Si–H)", "note": "Its own record lists a doubt.", "r²SCAN+rVV10": 1.46, "HSE06-D3(BJ)": 1.51, "rev-vdW-DF2": 1.29, "RPBE": 1.21}, {"member": "(001)-2×1 with unrebonded SB steps, at two neighbouring atoms of a step's edge (Si–PH₂ and Si–H)", "r²SCAN+rVV10": 1.2, "CCSD(T) on a cluster": 1.24, "HSE06-D3(BJ)": 1.24, "rev-vdW-DF2": 1.04, "RPBE": 0.93, "ωB97M-V on a cluster": 1.29}, {"member": "(001)-2×1, at the two atoms of one dimer (Si–PH₂ and Si–H)", "note": "Its own record lists a doubt.", "r²SCAN+rVV10": 1.14, "CCSD(T) on a cluster": 1.24, "HSE06-D3(BJ)": 1.22, "rev-vdW-DF2": 1.07, "RPBE": 0.99, "ωB97M-V on a cluster": 1.3}], "agreement": {"margin": 0.03, "all methods but RPBE and CCSD(T) on a cluster and ωB97M-V on a cluster": {"on_each_member's_sign": {"agree": 3, "disagree": 0}, "on_each_pair's_order": {"agree": 2, "disagree": 0, "too_close_to_tell": 1}}, "all methods": {"on_each_member's_sign": {"agree": 3, "disagree": 0}, "on_each_pair's_order": {"agree": 2, "disagree": 1}}, "HSE06-D3(BJ) against r²SCAN+rVV10": {"on_each_member's_sign": {"agree": 3, "disagree": 0}, "on_each_pair's_order": {"agree": 2, "disagree": 0, "too_close_to_tell": 1}, "mean_difference": 0.0567, "mean_absolute_difference_as_percent_of_the_mean_size": 4.5, "mean_absolute_difference_in_changes_between_members_as_percent_of_their_mean_size": 12.5}, "rev-vdW-DF2 against r²SCAN+rVV10": {"on_each_member's_sign": {"agree": 3, "disagree": 0}, "on_each_pair's_order": {"agree": 2, "disagree": 0, "too_close_to_tell": 1}, "mean_difference": -0.133, "mean_absolute_difference_as_percent_of_the_mean_size": 10.5, "mean_absolute_difference_in_changes_between_members_as_percent_of_their_mean_size": 31.3}, "RPBE against r²SCAN+rVV10": {"on_each_member's_sign": {"agree": 3, "disagree": 0}, "on_each_pair's_order": {"agree": 2, "disagree": 1}, "mean_difference": -0.223, "mean_absolute_difference_as_percent_of_the_mean_size": 17.6, "mean_absolute_difference_in_changes_between_members_as_percent_of_their_mean_size": 37.5}, "CCSD(T) on a cluster against r²SCAN+rVV10": {"on_each_member's_sign": {"agree": 2, "disagree": 0}, "on_each_pair's_order": {"agree": 0, "disagree": 0, "too_close_to_tell": 1}, "mean_difference": 0.07, "mean_absolute_difference_as_percent_of_the_mean_size": 6.0, "mean_absolute_difference_in_changes_between_members_as_percent_of_their_mean_size": 100.0}, "ωB97M-V on a cluster against r²SCAN+rVV10": {"on_each_member's_sign": {"agree": 2, "disagree": 0}, "on_each_pair's_order": {"agree": 0, "disagree": 0, "too_close_to_tell": 1}, "mean_difference": 0.125, "mean_absolute_difference_as_percent_of_the_mean_size": 10.7, "mean_absolute_difference_in_changes_between_members_as_percent_of_their_mean_size": 116.7}}}]}